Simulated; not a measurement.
{"formula": "BiMn(AsO4)2", "space_group": "Imm2", "property": "surface energy and work function", "of": {"face": "(1 0 0)", "termination": "2 O, with BiMnAs2O4 at 1.27 Å beneath it as cut"}, "method": {"name": "r²SCAN on a slab", "program": "dft"}, "notes": ["The cut breaks 4.5 Bi–O (2.24 Å) and 4.5 Mn–O (2.15 Å) bonds per nm², for the two new faces together.", "The slab is bare and stoichiometric. A learned potential (PET-OMat) chose its cut and starting positions, from which r²SCAN relaxed it.", "The values leave out spin–orbit coupling.", "The remaining notes are on the crystal's structure and ground state.", "Without a U, r²SCAN can turn an insulating oxide or halide with moments into a metal.", "r²SCAN can give a metal moments that are too large, or that the real one lacks, and can choose the wrong order."], "caution": "Some of these results are doubtful; see the notes after them.", "values": {"surface_energy_J_per_m2": null, "work_function_eV": null}, "structure": {"cell": {"a": 6.866, "b": 6.992, "c": 6.33}, "sites": [["Bi", "2a", 0, 0, 0], ["Mn", "2b", 0, 0.5, 0.2185], ["As", "2a", 0, 0, 0.4941], ["As", "2b", 0, 0.5, 0.7433], ["O", "4c", 0.1901, 0, 0.6696], ["O", "4c", 0.3204, 0, 0.064], ["O", "4d", 0, 0.1869, 0.3232], ["O", "4d", 0, 0.3235, 0.9276]], "relaxed_in": "r²SCAN", "starting_structure": "a calculated one from the Alexandria database", "slab": {"atoms": 48, "thickness_A": 13.7, "surface_cell": {"a": 6.33, "b": 6.99, "gamma": 90.0}}}, "ground_state": {"method": "r²SCAN", "program": "dft", "energy_above_hull_meV_per_atom": 169, "magnetic_order": "antiferromagnetic"}, "notes_on_the_results": {"notes": ["The slab, or the cell that it's set against, may not have kept the crystal's state of spins and orbitals. More than 3.5 Å below the face, neighbouring atoms move 0.8 Å against each other as the slab relaxes, so it may no longer be a piece of this crystal. So its figures are unreliable, and none is given as a value.", "In r²SCAN+U (U = 1.7 eV on Mn) the crystal is a metal. Here it's relaxed and cut without the U, which our slabs keep only for closed shells, or for magnets with a clear gap. The slab's d or f electrons may still have settled in other orbitals than the crystal's, which isn't checked directly.", "The remaining notes are on the crystal's structure and ground state.", "The crystal's relaxation began in space group I-4m2 with 12 atoms in the primitive cell, and didn't keep that symmetry.", "The ground state's Fermi level lies about 0.4 eV below a gap of about 3.1 eV, with 2 holes between them for every 24 atoms."], "on_the_method": {"known_error": "None applies, since it gives no value."}}, "run_times": {"this_property": ["The learned potential PET-OMat, first guess at the structure, which DFT may not use (24 atoms): 11 s on 4 vCPUs (AMD EPYC).", "The learned potential PET-OMat, screening and relaxations of candidate slabs, 4 runs: from 4.0 min (at most 96 atoms, 1 face) to 14 min (at most 96 atoms, 9 faces) on 16 vCPUs (AMD EPYC), summing to 32 min.", "r²SCAN relaxation in a fixed cell, 4 runs (spin-polarised, cell with vacuum): from 3.9 min (48 atoms, 36 k-points, 10 steps) to 22 min (72 atoms, 24 k-points, 25 steps) on 16 vCPUs (AMD EPYC), summing to 41 min.", "r²SCAN single point, 7 runs (spin-polarised): from 77 s (24 atoms, 672 k-points) to 7.5 min (72 atoms, 54 k-points, cell with vacuum) on 16 vCPUs, summing to 28 min.", "Together these used 27 vCPU-hours.", "These runs were for 4 cuts of its faces together."]}}